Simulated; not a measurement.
{"what": "Modifying a surface, as before an etch: added HBr, on bare monoclinic ZrO₂(-111)", "coverage": "4 HBr molecules in the cell, which is 3.0 per nm², or 4/3 for each (1×1) cell of the unreconstructed face", "series": "The coverage changes, through 1, 2, 4, 7, 9 and 14 in the cell.", "method": "Plane-wave PAW DFT in our DFT code, with a smooth cutoff centred on 570 eV, a Γ-centred 2×2 mesh, a dipole correction, and Gaussian smearing of 0.02 eV, extrapolated to zero. Slabs and gases were relaxed in r²SCAN+rVV10. RPBE, rev-vdW-DF2 and HSE06 are single points on the r²SCAN+rVV10 structures and lattice, and of those only rev-vdW-DF2 has dispersion. The cell keeps the untreated lattice, so a modified layer can be strained. Energies have no zero-point, thermal or spin–orbit terms, and none is a barrier. Each slab's energy had a search for lower electronic states, spin-polarised ones included (a lighter one in HSE06). Each gas is the lowest of a few shapes, in each functional's own lowest spin, which needn't be the measured ground state.", "starting_surface": "Zr₃₆O₇₂, over 133.1 Å². The slab was cut from the bulk crystal, with 3 trilayers, of which the lowest is held. Its back is bare and relaxed.", "search": "Basin hopping with short anneals, on the learned potentials PET-MAD-XS and PET-MAD-S (1.6), which have no spin, tried 7,382 structures, with the added atoms on the surface, in its bonds and beneath it. From the lowest, 200 more were tried on another learned potential. The lowest structures on like materials, at a neighbouring coverage (after a further search) and with other added elements were also tried here, first on a learned potential. The surface's own atoms could move, but none was added or lost. A structure didn't count if a molecule had come off (but for a hydride that hydrogen bonds hold), if two like added atoms had bonded, if one lay among the held atoms, or if it stood over 6 Å above the starting top. DFT calculated 20 of them and relaxed 20, with PET-MAD-S choosing the optimiser's steps. The lowest in this cell needn't be the real surface's form, nor one that it can reach.", "known_errors": "This surface's values haven't been checked against measurements. On elemental metals, r²SCAN+rVV10 overbound 14 measured adatoms by a mean 12% of their bonds (0.41 eV), and RPBE erred by 5%. Against nine measured enthalpies of reactions among main-group gases, the bare electronic energies were off by a mean 2% (0.16 eV) in r²SCAN+rVV10, 8% in RPBE, 5% in rev-vdW-DF2 and 2% in HSE06. Against four of tungsten's fluorides, which also lack spin–orbit coupling, r²SCAN+rVV10 overbound by a mean 7% (0.9 eV). Removal energies haven't been checked against measurements, and aren't etch rates. They can jump by several eV between coverages, with how well the hole heals. Of about 1,600 whose remaining atoms another calculation also reached, a fifth were over 10% lower with the rest in its lowest known form. RPBE's removal energies can be far below the others'. In one test each on Si, TiN and HfO₂, relaxing the slabs in RPBE at its own volume raised them by 1, 5 and 19% (up to 0.65 eV), which closed under a fifth of that difference. A second search, twice as hard and from another seed, ended over 0.05 eV a cell above or below the first in 3 of 78 plain overlayers, and in 33 of 76 rebuilt layers. Those 33 differed by a median 3% of the mean reaction energy (0.04 eV), and four by over 10%. On the same structures and one k-point, VASP differed from our DFT code by a mean 0.7% in both 173 reaction energies (0.01 eV) and 100 removal energies (0.03 eV). Lower structures can still have been missed. A rebuilt layer's shift of levels depends on the structure that its search ended in, which all the methods share. In 76 such layers a second search moved it by a mean 22% (0.24 eV) in r²SCAN+rVV10, and by up to 2 eV, with a change of sign. It moved 78 plain overlayers' shifts by a mean 4%, and seven of those by 0.05 to 0.5 eV.", "lowest_structure_in_r²SCAN+rVV10": "Back bonds broken in the cell: 2. Added atoms that lie beneath a neighbour, other than H on N, O or a halogen: 0. Still whole: 0 of the 4 HBr. New bonds among the surface's own atoms: 1 Zr–O. A structure with no broken back bond, and no added atom beneath a neighbour, is within 0.01 eV for each added atom, which is too near to rank. Formed, and still on the surface: 1 H₂O (1 bonded to an atom of the surface).", "reaction_energies_eV (negative is downhill)": [{"reaction": "HBr(g) → HBr(surface, split or whole)", "mean_from_the_starting_surface": {"r²SCAN+rVV10": -2.05, "RPBE": -1.08, "rev-vdW-DF2": -1.77, "HSE06": -1.68}, "methods_on_its_sign": "they agree", "mean_from_2_to_4_in_the_cell": {"r²SCAN+rVV10": -1.85, "RPBE": -0.93, "rev-vdW-DF2": -1.6, "HSE06": -1.5}}], "taking_off_an_atom": {"about": "The energy to take one atom of the surface into the gas, alone or with ligands from within 5 Å. PET-MAD-S ranked up to 12 unlike atoms that have enough within that reach, mostly with only their own and the nearest others, and DFT relaxed what the easiest of those left behind. That had no further search, so each value is an upper bound on its reaction's energy in this cell. A lone atom was taken from a modified site. Bonds and moves are net changes, since a like atom can drop into the hole. Only these products were tried.", "from_this_surface": [{"leaves_as": "H₂O(g)", "its_unpaired_electrons_in_r²SCAN+rVV10": 0, "energy_eV": {"r²SCAN+rVV10": 1.35, "RPBE": 0.72, "rev-vdW-DF2": 1.2, "HSE06": 1.05}, "methods_on_the_sign": "they agree", "bonds_cut": {"Zr–O": 1}, "its_ligands": "It had 2 of its 2 ligands already.", "atoms_tried": 10, "largest_move_of_the_rest_Å": 0.38}]}, "the_modified_layer": {"about": "All in r²SCAN+rVV10, as means over each group. For the surface's own atoms, two numbers are the values before and after the modification. Bonds are judged by distance. A back bond joins two of the starting surface's atoms, other than H and terminal groups, and counts as broken once it's 25% longer or another atom has gone into it. ICOHP (more negative for a stronger covalent bond, and not a bond energy) and the bond order ICOBI come from our DFT code's own, still provisional projection, and compare only between bonds of the same elements. Bader's charges are left out where their basins are in doubt. Löwdin's depend on the projection, and show only trends.", "added_atoms": [{"atoms": "3 Br, bonded to 1 Zr", "height_over_those_Å": 2.49, "Bader_charge_e": -0.69, "Löwdin_charge_e": -0.41, "Br–Zr": {"length_Å": 2.76, "ICOHP_eV": -2.91, "ICOBI": 0.53}}, {"atoms": "1 Br, bonded to 2 Zr", "height_over_those_Å": 2.14, "Bader_charge_e": -0.66, "Löwdin_charge_e": -0.31, "Br–Zr": {"length_Å": 2.793, "range_Å": [2.73, 2.86], "ICOHP_eV": -2.67, "ICOBI": 0.46}}, {"atoms": "4 H, bonded to 1 O", "height_over_those_Å": 0.49, "Bader_charge_e": 0.61, "Löwdin_charge_e": 0.41, "H–O": {"length_Å": 0.971, "ICOHP_eV": -9.07, "ICOBI": 0.76}}], "lowest_and_highest_added_atom_over_the_starting_top_Å": [0.85, 1.35], "mean_distance_to_the_nearest_like_added_atom_Å": {"H": 3.33, "Br": 4.15}, "the_surface's_atoms": [{"atoms": "2 O, bonded to 1 H of the added atoms", "rise_Å": 0.09, "Bader_charge_e": [-1.22, -1.29], "change_of_Löwdin_charge_e": -0.07, "back_bonds_an_atom": {"before": 2.0, "kept": 2.0}, "kept_back_bonds": {"to": "Zr", "length_Å": [1.979, 2.164], "ICOHP_eV": [-6.47, -4.02], "ICOBI": [0.952, 0.514]}}, {"atoms": "1 O, bonded to 2 H of the added atoms", "rise_Å": 1.11, "Bader_charge_e": [-1.21, -1.22], "change_of_Löwdin_charge_e": 0.01, "back_bonds_an_atom": {"before": 2.0, "kept": 0.0, "broken": 2.0, "new": {"Zr": 1.0}}}, {"atoms": "5 Zr, bonded to 1 Br of the added atoms", "rise_Å": 0.02, "Bader_charge_e": [2.65, 2.63], "change_of_Löwdin_charge_e": -0.08, "back_bonds_an_atom": {"before": 6.2, "kept": 5.8, "broken": 0.4}, "kept_back_bonds": {"to": "O", "length_Å": [2.15, 2.15], "ICOHP_eV": [-4.16, -4.11], "ICOBI": [0.555, 0.544]}}], "broken_back_bonds_in_the_cell": 2}, "levels_eV": {"about": "The edges are the highest filled and lowest empty levels on the mesh, from the vacuum over the top face. The whole slab's are often states of its untreated back. They are a thin slab's, which may be surface states, and aren't the bulk's ionisation energy or electron affinity.", "edges": {"r²SCAN+rVV10": {"before": {"whole_slab": [-6.85, -2.73]}, "after": {"whole_slab": [-7.06, -3.28]}}, "HSE06": {"before": {"whole_slab": [-7.54, -2.34]}, "after": {"whole_slab": [-7.59, -2.9]}}}, "rise_of_the_vacuum_level_over_the_held_atoms'_potential": {"r²SCAN+rVV10": 0.52, "RPBE": 0.55, "rev-vdW-DF2": 0.44, "HSE06": 0.52}}, "other_structures": {"others_that_r²SCAN+rVV10_relaxed_to_within_0.01_to_0.2_eV_a_cell": 2, "some_with_other_sites_or_bonds (which needn't be the next lowest)": [{"r²SCAN+rVV10_energy_above_this_one_eV_a_cell": 0.07, "added_atoms": "4 H bonded to 1 O; 2 Br bonded to 1 Zr; 2 Br bonded to 2 Zr. Broken bonds of the surface's own: 0."}]}, "structure": {"about": "Relaxed in r²SCAN+rVV10, in Cartesian Å, and without its 63 deepest atoms.", "cell": [[11.97, 0.0, 0.0], [-4.981, 11.115, 0.0], [0.0, 0.0, 28.0]], "added": ["H 5.90 3.23 12.16", "H 5.03 4.51 12.12", "Br 8.17 2.92 12.07", "Br -3.24 10.71 11.92", "Br 2.49 7.04 11.92", "Br 6.81 6.41 11.68", "H 1.04 9.44 11.66", "H 0.38 2.02 11.65"], "others": ["O 5.00 3.56 11.91", "O 1.06 10.04 10.90", "O 0.41 2.62 10.89", "O -2.30 5.46 10.26", "O 4.01 9.23 10.24", "O 3.36 1.75 10.23", "O -1.53 9.01 10.08", "O 4.11 5.38 10.01", "O 9.82 1.62 10.01", "O 0.16 5.25 9.95", "O 5.82 1.51 9.91", "Zr -0.59 11.01 9.89", "Zr 5.00 7.37 9.88", "Zr -1.23 3.60 9.88", "O 6.46 8.95 9.87", "Zr 4.57 3.36 9.68", "Zr -1.08 7.04 9.58", "Zr 5.25 10.76 9.53", "Zr 7.72 2.07 9.49", "Zr -3.58 9.49 9.48", "Zr 2.06 5.80 9.47", "O 6.58 3.93 9.39", "O 0.87 7.63 9.27", "Zr 1.55 1.78 9.25", "Zr 2.18 9.22 9.24", "O 0.23 0.21 9.23", "Zr 7.89 5.47 9.21", "O 2.46 3.78 8.90", "O -3.19 7.48 8.87", "O 8.11 0.09 8.85", "O -2.32 11.04 8.64", "O 8.98 3.66 8.64", "O 3.30 7.41 8.64", "O 6.14 6.56 8.42", "O 0.48 10.31 8.34", "O -0.17 2.94 8.33", "O 4.54 2.93 7.64", "O -1.14 6.59 7.62", "O 5.17 10.32 7.59", "O 1.67 5.70 7.29", "O 7.32 2.01 7.28", "O -3.98 9.39 7.28", "O 1.80 1.89 7.09", "O 8.11 5.59 7.09", "O 2.45 9.31 7.07"]}, "beyond_DFT": {"method": "The RPA is exact exchange and the random-phase approximation's correlation on PBEsol's orbitals, in our DFT code, as single points without spin on the r²SCAN+rVV10 structures, and rSE adds renormalised single excitations. The slabs have one shifted k-point, or 2×2 where that needed a large correction, and 10 Å or more of vacuum, and the response a cutoff of 200 eV, with our DFT code's own corrections for the mesh and that cutoff. A 2×2 mesh moved three such energies by at most 2%, and six with large corrections by 1 to 22% (about 0.02 eV at most). 400 eV moved three on Si(100) by about 1%. These values haven't been checked against measurements.", "k_mesh": "1×1", "reaction": "HBr(g) → HBr(surface, split or whole)", "mean_from_the_starting_surface_eV": {"RPA": -1.84, "RPA+rSE": -1.93}, "doubts": ["rSE may overbind on a metal with an empty d shell: against 13 measured adsorptions on TiO₂ it did so by a mean 29% (0.23 eV), where the plain RPA erred by 8%."]}, "run_times": ["r²SCAN+rVV10 relaxation of the starting surface in our DFT code, with other functionals' single points (108 atoms): 527 s on 16 vCPUs (AMD EPYC).", "r²SCAN+rVV10 relaxations of a gas in our DFT code, with other functionals' single points, 2 runs (2 to 3 atoms): 320 to 800 s each on 8 vCPUs (AMD EPYC).", "relaxations with the treatment undone, on the learned potential PET-MAD-S (1.6): 24 s on 16 vCPUs (Intel Xeon 6975P-C).", "HSE06 single points in our DFT code, from r²SCAN+rVV10's states, 2 runs (108 to 116 atoms): 49 to 73 s each on one H200.", "basin hopping on the learned potentials PET-MAD-XS and PET-MAD-S (1.6), 3 runs (116 atoms): 1,671 to 2,777 s each on 16 vCPUs (AMD EPYC).", "random changes to structures, with no calculation: 7 s on 4 vCPUs (Intel Xeon).", "relaxations with a learned potential, and not DFT, 4 runs (116 atoms): 2 to 36 s each on one shared H100.", "r²SCAN+rVV10 relaxations of a coverage's candidates in our DFT code, with other functionals' single points (116 atoms): 3,435 s on 16 vCPUs (AMD EPYC).", "r²SCAN+rVV10 relaxations of the surfaces that products leave behind, in our DFT code, with other functionals' single points (113 atoms): 977 s on 16 vCPUs (AMD EPYC).", "the RPA on PBEsol's orbitals, in our DFT code, 3 runs (2 to 116 atoms): 13 to 63 s each on one H200."]}